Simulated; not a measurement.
{"material": "amorphous SiO₂/largely crystalline HfO₂ with an oxide layer of 50% Tb and 50% Zr", "family": "dipole layers between amorphous silica and largely crystalline hafnia", "design": {"dopant": "Zr", "codopant": "Tb", "share": 50}, "added_cations_1e14_per_cm2": {"Tb": 3.63, "Zr": 3.63}, "method": "Learned potentials made this structure. NEP89 quenched the two films, and PET-MAD relaxed them, and then, with every mass set to 25 u, melted the middle of the stack at 5000 K, held it at 3200 K for 4.5 ps, cooled it to 1400 K in 9 ps and then to 100 K, and relaxed it. r²SCAN in our DFT code at 500 eV (PAW, Γ point, dipole correction) then relaxed it for up to 12 steps, towards 0.12 eV/Å. Atoms tagged 0 stayed where the potentials put them, and those tagged 2 moved as one body. The undoped stacks' and crystalline oxides' values were calculated beforehand in our DFT code, with the same PAW files. A threshold shift is the vacuum step of a blank, which is the same stack with a layer of HfO₂, less this stack's. The learned potential is poor for open 4f shells, so it melted Y in place of Tb, and only the DFT relaxation tells the two apart. There Tb is trivalent, with its 4f electrons held in the core, so their levels are left out of the gap.", "check_against_measurements": "This method missed its check: for six elements, differences between mean shifts were 0.32 V off, where 0.25 was allowed and predicting no change gives 0.44. That supports a large change's direction, and not its size. The other quantities are unchecked. No measured shift was compared for Tb. No measured shift was compared for Zr.", "limits": "There is no silicon channel, gate metal or fixed charge, and the layer was put at the interface by hand. The potentials have no explicit long-range electrostatics. PET-MAD's energies favour large dipoles more than r²SCAN's do, so it probably exaggerates differences between layers. The slab's free faces can set its gap. The melt's height is fixed by an assumed volume for each oxide, which the added thickness mostly repeats.", "note": "This is one small glass. Its step scatters from glass to glass by 0.6 to 1.2 V, depending on the layer, so only the mean of many is a prediction. A state's shares are as our DFT code divides it among the atoms, and another division would give other shares.", "caution": "Some of these results are doubtful; see the notes after them.", "zero_of_the_shifts": "The blank only adds HfO₂ to HfO₂, which should shift nothing, yet its vacuum step lies 0.26 ± 0.05 V from that of the stack with no layer, for an unknown cause. So the zero of these shifts is unsure by about that much, and those from the blank were mostly more negative than the measured ones.", "threshold_shift_of_all_cells_V": {"mean": -0.348, "standard_error": 0.06, "cells": 125, "mean_from_the_stack_with_no_layer": -0.085}, "r2SCAN": {"vacuum_step_hafnia_less_silica_eV": -0.296, "slab_gap_eV": 3.13, "highest_filled_state_shares": {"Si": 0.0, "O": 0.96, "Hf": 0.04, "Zr": 0.0, "Tb": 0.0}, "lowest_empty_state_shares": {"Si": 0.01, "O": 0.32, "Hf": 0.01, "Zr": 0.65, "Tb": 0.01}, "threshold_shift_V": -0.555, "largest_force_left_eV_per_angstrom": 0.038, "dopants": {"Tb": {"effective_coordination_number": 5.55, "oxygen_bond_angstrom": 2.283, "share_of_its_oxygens_on_Si": 0.57, "share_of_its_oxygens_on_Hf": 0.62}, "Zr": {"effective_coordination_number": 4.74, "oxygen_bond_angstrom": 2.061, "share_of_its_oxygens_on_Si": 0.6, "share_of_its_oxygens_on_Hf": 0.4}}, "Si_O_Si_bridges": 37, "oxygens_on_one_Si": 22, "O_O_bonds": 0}, "structure_from_the_learned_potentials": {"cell_angstrom": [10.5, 10.5, 29.0], "elements": "Si O Si O O O O O O Si O O O O Si Si O Si O Si O O O O Si O Si Si O O Si O O Si Si Si O O O Si O Si O O O Si Si Si Si O O O O O O O O O O O Si Si O O Si O O Si O O O O O O O Hf Hf O O Hf O O O Hf O O Hf O Hf O O Hf O Hf O O Hf Hf O O Hf O O Hf O O O O Hf Hf Hf O O O O O Hf O Hf O O O O O O O O Hf Hf O O O Hf Hf Hf O O O O O O Hf Hf O O O O Zr Tb Tb O O O O O O Zr Zr O Tb O O O Zr O Tb", "tags": "0001010000110101000111100111100111110110010100100001100100011101111000111121211111212121212121111122121121212222111221222221121112212212122212221111111111111111111111", "positions_angstrom": [[9.522, 5.212, 6.415], [1.116, 10.161, 7.625], [8.882, 2.516, 6.408], [4.043, 0.398, 11.892], [2.77, 6.05, 5.582], [10.013, 0.239, 14.062], [8.828, 3.955, 5.631], [6.67, 3.954, 8.981], [2.35, 8.626, 5.7], [1.227, 9.735, 6.036], [4.034, 3.765, 16.612], [6.951, 6.659, 12.182], [7.623, 1.512, 6.141], [4.383, 8.194, 10.144], [9.323, 7.994, 6.354], [3.51, 4.429, 9.092], [2.025, 3.406, 5.32], [4.542, 7.228, 8.865], [2.175, 1.933, 7.371], [3.19, 1.57, 12.618], [7.712, 0.599, 10.803], [0.789, 1.98, 9.457], [2.023, 2.263, 11.743], [5.944, 7.46, 8.047], [6.15, 8.318, 6.667], [4.242, 2.621, 13.233], [10.344, 5.281, 14.076], [10.455, 8.018, 9.414], [2.69, 0.259, 9.558], [8.635, 5.38, 7.782], [1.447, 2.0, 5.913], [0.776, 6.628, 14.01], [7.66, 10.384, 15.108], [1.994, 7.766, 14.043], [9.76, 5.29, 11.114], [1.331, 3.07, 10.535], [1.71, 0.561, 5.192], [4.244, 3.026, 9.343], [7.501, 8.6, 10.415], [3.375, 7.465, 6.151], [9.518, 6.581, 5.572], [8.955, 9.567, 14.375], [7.717, 8.217, 6.247], [4.437, 5.703, 9.439], [3.365, 7.484, 7.776], [2.111, 4.739, 6.296], [3.87, 8.236, 17.714], [8.258, 4.146, 8.758], [6.875, 0.624, 7.307], [3.033, 4.495, 7.592], [9.944, 7.774, 7.861], [0.372, 7.114, 17.597], [0.155, 3.961, 11.158], [5.924, 9.937, 6.759], [8.842, 2.826, 8.006], [9.776, 9.434, 9.878], [4.935, 7.755, 5.695], [0.576, 4.932, 6.794], [10.242, 9.147, 5.666], [1.506, 8.192, 9.763], [8.234, 9.971, 9.789], [5.8, 2.689, 9.423], [5.98, 1.523, 8.299], [10.051, 6.669, 10.354], [7.321, 8.247, 11.996], [8.462, 4.591, 10.363], [1.752, 8.881, 15.314], [1.67, 0.915, 8.523], [10.326, 1.927, 6.036], [8.086, 10.448, 8.152], [2.224, 4.317, 10.028], [9.42, 5.235, 15.4], [7.17, 2.771, 13.469], [2.468, 9.043, 17.998], [1.386, 4.545, 23.803], [5.115, 3.359, 14.952], [8.391, 5.99, 22.273], [0.614, 3.855, 13.936], [1.194, 6.211, 20.014], [10.165, 0.711, 19.204], [8.343, 2.375, 18.097], [9.31, 5.335, 18.267], [6.634, 2.154, 21.797], [0.451, 8.995, 16.919], [1.379, 2.101, 23.74], [10.304, 0.3, 17.266], [3.134, 3.397, 23.379], [0.534, 2.556, 18.612], [6.636, 3.404, 23.383], [8.39, 0.7, 20.146], [4.889, 9.795, 23.8], [2.41, 2.805, 17.747], [10.133, 7.397, 21.782], [3.302, 10.326, 19.58], [9.391, 8.565, 15.63], [6.731, 7.637, 15.449], [9.808, 3.68, 17.397], [6.706, 1.599, 19.485], [6.639, 10.124, 21.986], [8.392, 9.802, 23.797], [6.45, 7.305, 19.611], [3.139, 4.868, 21.988], [5.043, 5.978, 20.064], [1.869, 5.827, 18.19], [10.135, 10.123, 21.976], [3.604, 6.66, 17.548], [3.134, 2.147, 21.792], [6.417, 6.102, 17.927], [4.889, 0.738, 22.277], [10.139, 8.65, 23.366], [1.386, 0.735, 22.265], [10.128, 2.151, 21.786], [1.8, 1.871, 16.05], [5.002, 0.668, 20.151], [8.22, 6.554, 20.185], [8.387, 2.109, 23.749], [4.889, 5.986, 22.276], [5.34, 1.353, 15.332], [3.14, 8.649, 23.37], [6.649, 7.402, 21.791], [3.142, 7.395, 21.787], [3.141, 10.12, 21.979], [4.883, 4.547, 23.808], [2.156, 8.56, 12.636], [10.244, 9.086, 19.101], [1.388, 7.354, 23.735], [4.72, 8.637, 19.054], [4.989, 4.779, 18.355], [9.993, 7.189, 19.61], [8.398, 7.358, 23.748], [6.638, 4.874, 21.994], [6.063, 9.056, 12.684], [8.387, 0.742, 22.271], [1.388, 5.981, 22.269], [6.663, 9.295, 16.601], [4.882, 2.104, 23.753], [5.895, 3.3, 19.109], [4.894, 7.354, 23.746], [8.388, 4.552, 23.804], [10.138, 4.868, 21.983], [1.223, 4.401, 16.992], [6.644, 8.652, 23.376], [10.134, 3.398, 23.375], [1.39, 9.795, 23.79], [3.025, 4.324, 18.952], [2.334, 0.914, 13.84], [6.612, 0.569, 17.661], [6.951, 4.298, 12.311], [3.366, 0.306, 15.729], [6.24, 0.9, 12.395], [3.378, 7.036, 14.388], [9.42, 2.475, 15.706], [5.636, 4.937, 13.672], [4.618, 9.011, 16.48], [9.292, 5.368, 12.708], [3.39, 1.041, 17.994], [7.523, 1.86, 16.225], [0.532, 1.94, 14.516], [1.495, 0.477, 20.094], [5.392, 7.165, 13.824], [6.131, 2.743, 11.049], [6.731, 3.649, 16.122], [8.562, 8.744, 13.019], [2.851, 9.22, 10.819], [7.564, 8.355, 18.063], [8.24, 6.522, 16.65]]}, "structure_after_r2SCAN": {"cell_angstrom": [10.5, 10.5, 29.0], "elements": "Si O Si O O O O O O Si O O O O Si Si O Si O Si O O O O Si O Si Si O O Si O O Si Si Si O O O Si O Si O O O Si Si Si Si O O O O O O O O O O O Si Si O O Si O O Si O O O O O O O Hf Hf O O Hf O O O Hf O O Hf O Hf O O Hf O Hf O O Hf Hf O O Hf O O Hf O O O O Hf Hf Hf O O O O O Hf O Hf O O O O O O O O Hf Hf O O O Hf Hf Hf O O O O O O Hf Hf O O O O Zr Tb Tb O O O O O O Zr Zr O Tb O O O Zr O Tb", "tags": "0001010000110101000111100111100111110110010100100001100100011101111000111121211111212121212121111122121121212222111221222221121112212212122212221111111111111111111111", "positions_angstrom": [[9.522, 5.212, 6.415], [1.116, 10.161, 7.625], [8.882, 2.516, 6.408], [4.131, 0.381, 11.728], [2.77, 6.05, 5.582], [10.111, 0.094, 13.681], [8.828, 3.955, 5.631], [6.67, 3.954, 8.981], [2.35, 8.626, 5.7], [1.227, 9.735, 6.036], [3.965, 3.601, 16.264], [6.97, 6.537, 11.935], [7.623, 1.512, 6.141], [4.436, 8.205, 10.127], [9.323, 7.994, 6.354], [3.52, 4.417, 9.092], [2.025, 3.406, 5.32], [4.542, 7.228, 8.865], [2.175, 1.933, 7.371], [3.197, 1.521, 12.402], [7.786, 0.503, 10.825], [0.722, 1.966, 9.38], [1.898, 2.131, 11.638], [5.944, 7.46, 8.047], [6.15, 8.318, 6.667], [4.112, 2.718, 12.928], [10.411, 5.123, 13.912], [10.487, 8.025, 9.392], [2.707, 0.298, 9.544], [8.635, 5.38, 7.782], [1.447, 2.0, 5.913], [0.758, 6.513, 13.83], [7.68, 10.317, 14.617], [2.04, 7.569, 13.87], [9.764, 5.295, 11.048], [1.29, 3.038, 10.456], [1.71, 0.561, 5.192], [4.27, 3.03, 9.371], [7.529, 8.522, 10.202], [3.375, 7.465, 6.151], [9.518, 6.581, 5.572], [9.018, 9.474, 14.015], [7.717, 8.217, 6.247], [4.417, 5.709, 9.448], [3.365, 7.484, 7.776], [2.111, 4.739, 6.296], [3.974, 8.087, 17.268], [8.258, 4.146, 8.758], [6.875, 0.624, 7.307], [3.033, 4.495, 7.592], [9.944, 7.774, 7.861], [0.436, 6.958, 17.172], [0.121, 3.95, 11.035], [5.924, 9.937, 6.759], [8.842, 2.826, 8.006], [9.833, 9.441, 9.868], [4.935, 7.755, 5.695], [0.576, 4.932, 6.794], [10.242, 9.147, 5.666], [1.547, 8.181, 9.686], [8.279, 9.936, 9.749], [5.822, 2.675, 9.43], [5.98, 1.523, 8.299], [10.083, 6.677, 10.328], [7.341, 8.124, 11.768], [8.456, 4.61, 10.326], [1.814, 8.746, 15.035], [1.67, 0.915, 8.523], [10.326, 1.927, 6.036], [8.086, 10.448, 8.152], [2.231, 4.27, 10.017], [9.478, 4.989, 15.213], [7.225, 2.707, 13.453], [2.581, 8.916, 17.566], [1.46, 4.353, 23.346], [5.04, 3.28, 14.646], [8.466, 5.798, 21.816], [0.726, 3.756, 13.691], [1.289, 6.046, 19.581], [10.238, 0.555, 18.858], [8.319, 2.306, 17.671], [9.402, 5.206, 17.951], [6.709, 1.963, 21.34], [0.491, 8.881, 16.608], [1.454, 1.91, 23.283], [10.36, 0.199, 16.918], [3.209, 3.206, 22.922], [0.542, 2.422, 18.298], [6.71, 3.212, 22.926], [8.428, 0.526, 19.691], [4.964, 9.604, 23.342], [2.413, 2.658, 17.482], [10.207, 7.205, 21.325], [3.396, 10.147, 19.179], [9.392, 8.518, 15.321], [6.829, 7.512, 15.079], [9.843, 3.559, 17.063], [6.766, 1.472, 19.036], [6.714, 9.932, 21.529], [8.466, 9.61, 23.34], [6.517, 7.166, 19.197], [3.214, 4.676, 21.53], [5.129, 5.824, 19.614], [1.982, 5.693, 17.768], [10.21, 9.932, 21.519], [3.714, 6.517, 17.11], [3.208, 1.955, 21.335], [6.519, 5.975, 17.516], [4.964, 0.547, 21.82], [10.214, 8.459, 22.908], [1.461, 0.544, 21.808], [10.202, 1.959, 21.329], [1.812, 1.738, 15.76], [5.105, 0.467, 19.702], [8.29, 6.42, 19.753], [8.462, 1.917, 23.292], [4.964, 5.795, 21.819], [5.33, 1.248, 14.832], [3.215, 8.458, 22.913], [6.724, 7.211, 21.334], [3.217, 7.204, 21.33], [3.216, 9.928, 21.522], [4.958, 4.356, 23.35], [2.276, 8.367, 12.478], [10.348, 8.92, 18.697], [1.463, 7.162, 23.278], [4.824, 8.491, 18.602], [5.102, 4.611, 17.9], [10.078, 6.999, 19.195], [8.473, 7.167, 23.291], [6.713, 4.683, 21.537], [6.098, 8.936, 12.474], [8.461, 0.551, 21.814], [1.463, 5.79, 21.812], [6.775, 9.2, 16.194], [4.956, 1.913, 23.296], [5.899, 3.165, 18.803], [4.969, 7.163, 23.289], [8.463, 4.361, 23.347], [10.212, 4.677, 21.526], [1.273, 4.245, 16.655], [6.719, 8.46, 22.918], [10.209, 3.207, 22.918], [1.464, 9.604, 23.333], [3.117, 4.217, 18.562], [2.404, 0.746, 13.584], [6.627, 0.493, 17.161], [7.058, 4.233, 12.217], [3.401, 0.172, 15.469], [6.296, 0.769, 12.413], [3.353, 6.74, 14.228], [9.465, 2.335, 15.336], [5.677, 4.868, 13.463], [4.73, 8.848, 16.026], [9.283, 5.286, 12.627], [3.473, 0.926, 17.644], [7.525, 1.847, 15.766], [0.598, 1.805, 14.198], [1.588, 0.316, 19.661], [5.354, 7.072, 13.579], [6.229, 2.668, 11.022], [6.584, 3.573, 15.946], [8.635, 8.576, 12.713], [2.886, 9.207, 10.757], [7.635, 8.28, 17.679], [8.333, 6.449, 16.327]]}, "notes_on_the_results": {"known_limit": "Where our DFT code holds a lanthanide's 4f shell in the core, it uses pslibrary's PAW files with an added f projector. That projector was set by agreement with VASP, so a repeat in VASP isn't wholly independent. "}, "run_times": ["melt and quench of 2 cells with the learned potential PET-MAD, 64 runs (166 atoms): 2,493 to 5,575 s each on 4 vCPUs (AMD EPYC, Intel Xeon).", "r²SCAN relaxation in our DFT code, 127 runs (166 atoms): 112 to 939 s each on 16 vCPUs (AMD EPYC, Intel Xeon).", "HSE06 single point in our DFT code, 4 runs (166 atoms): 434 to 899 s each on 16 vCPUs (AMD EPYC, Intel Xeon)."]}